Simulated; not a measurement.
{"formula": "SrPt2CuSi2", "space_group": "P-3m1", "property": "plasma frequency and Fermi velocity", "method": {"name": "r²SCAN", "program": "The DFT code and BoltzTraP2 26.3.1", "known_error": "In our tests on 28 metals, its plasma frequencies missed the measured ones by 13% in the median and were mostly too high, most of all in the magnets Fe and FeSn, at 1.7 and 2.6 times the measured."}, "notes": ["BoltzTraP2 interpolated the bands from 214 irreducible k-points. The sums over the Fermi surface are at 300 K, without spin–orbit coupling. The plasma frequency is Drude's, unscreened. All electrons are taken to have one mean free path λ, which isn't calculated. Correlations that make electrons heavier are left out."], "values": {"plasma_frequency_eV": 5.99, "rms_fermi_velocity_1e5_m_per_s": 9.02, "resistivity_times_mean_free_path_1e-16_ohm_m2": 13.7, "lowest_plasma_frequency_eV": 1.14, "highest_plasma_frequency_eV": 7.29, "resistivity_times_mean_free_path_along_best_axis_1e-16_ohm_m2": 9.39, "resistivity_times_mean_free_path_along_worst_axis_1e-16_ohm_m2": 183}, "structure": {"cell": {"a": 4.159, "c": 7.279}, "sites": [["Sr", "1a", 0, 0, 0], ["Pt", "2d", "1/3", "2/3", 0.3253], ["Cu", "1b", 0, 0, 0.5], ["Si", "2d", "1/3", "2/3", 0.6774]], "relaxed_in": "r²SCAN", "starting_structure": "a calculated one from the Alexandria database"}, "ground_state": {"method": "r²SCAN", "program": "dft", "energy_above_hull_meV_per_atom": 46, "magnetic_order": "none"}, "notes_on_the_results": {"notes": ["The plasma frequency is 7.29 eV in the ab plane and 1.14 along c, with a root mean square of 5.99. On their own k-mesh, these sums have 0.31 states per eV and atom at the Fermi level.", "The resistivity times λ is 9.39 × 10⁻¹⁶ Ω m² in the ab plane and 183 along c, with a harmonic mean of 13.7."]}, "run_times": {"this_property": ["r²SCAN single point with band energies, 2 runs (6 atoms, 450 k-points): 9 s (bands at 94 k-points) and 14 s (bands at 214 k-points) on 4 vCPUs (AMD EPYC).", "r²SCAN single point with band energies (6 atoms, 450 k-points, bands at 320 k-points): 7 s on 16 vCPUs (AMD EPYC).", "BoltzTraP2, band interpolation and Boltzmann transport, 2 runs (6 atoms, 5 bands): 10 s (94 irreducible k-points) and 11 s (214 irreducible k-points) on 4 vCPUs (Intel Xeon).", "Together these used 4.8 vCPU-minutes."]}}